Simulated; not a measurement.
{"series": "surface segregation, as the face changes (dopant: Bi; crystal: Si; cover: H)", "what_changes": "the face", "about": "These values are gathered from the members' own records, and the series may have further members that aren't given here. A pair of members is compared in the methods that have both. The methods disagree on it if two put it in opposite orders, each by more than any stated margin, and it's otherwise too close to tell if one is within that margin. Signs are counted likewise. A percentage is null where the mean size is within the margin. Agreement between methods doesn't show that they're right.", "quantities": [{"quantity": "the segregation energy from a deep layer to the lowest site in the outermost layer of the atoms that it replaces, with any cover left in place, in eV", "methods_and_checks": ["Plane-wave PAW DFT on slabs in the DFT code, with no zero-point terms. The structures were relaxed with r²SCAN+rVV10, and any other method is a single point on those. This sort of step missed our check against measurements. Against 6 measured segregation enthalpies on Si(001) and Ge(001), r²SCAN+rVV10 was off by 0.29 eV on average (53% of their mean size), and too low in 4. On the same structures the error was 0.30 eV (53%) in HSE06-D3(BJ), 0.26 eV (47%) in rev-vdW-DF2, 0.28 eV (51%) in RPBE. Of 9 differences over 0.3 eV between those cases, r²SCAN+rVV10 had the right sign in 8, and was off by 0.39 eV (72%) on average. The references are all one laboratory's, from growth that may not have reached equilibrium, and no compound was checked. RPBE has no dispersion term, so can put a state that dispersion binds, as it does a large adsorbed molecule, far too high. The methods' agreement is therefore also counted without it. "], "members": [{"member": "(110)", "note": "On a finer k-mesh, r²SCAN+rVV10 gives 0.17 eV. The program warned of one of its states in HSE06-D3(BJ).", "r²SCAN+rVV10": 0.09, "HSE06-D3(BJ)": 0.25, "rev-vdW-DF2": 0.04, "RPBE": -0.05}, {"member": "(111)", "r²SCAN+rVV10": 0.53, "HSE06-D3(BJ)": 0.6, "rev-vdW-DF2": 0.48, "RPBE": 0.49}], "agreement": {"margin": 0.03, "all methods but RPBE": {"on_each_member's_sign": {"agree": 2, "disagree": 0}, "on_each_pair's_order": {"agree": 1, "disagree": 0}}, "all methods": {"on_each_member's_sign": {"agree": 1, "disagree": 1}, "on_each_pair's_order": {"agree": 1, "disagree": 0}}, "HSE06-D3(BJ) against r²SCAN+rVV10": {"on_each_member's_sign": {"agree": 2, "disagree": 0}, "on_each_pair's_order": {"agree": 1, "disagree": 0}, "mean_difference": 0.115, "mean_absolute_difference_as_percent_of_the_mean_size": 37.1, "mean_absolute_difference_in_changes_between_members_as_percent_of_their_mean_size": 20.5}, "rev-vdW-DF2 against r²SCAN+rVV10": {"on_each_member's_sign": {"agree": 2, "disagree": 0}, "on_each_pair's_order": {"agree": 1, "disagree": 0}, "mean_difference": -0.05, "mean_absolute_difference_as_percent_of_the_mean_size": 16.1, "mean_absolute_difference_in_changes_between_members_as_percent_of_their_mean_size": 0.0}, "RPBE against r²SCAN+rVV10": {"on_each_member's_sign": {"agree": 1, "disagree": 1}, "on_each_pair's_order": {"agree": 1, "disagree": 0}, "mean_difference": -0.09, "mean_absolute_difference_as_percent_of_the_mean_size": 29.0, "mean_absolute_difference_in_changes_between_members_as_percent_of_their_mean_size": 22.7}}}, {"quantity": "the segregation energy from a deep layer to the lowest site in the second outermost layer of the atoms that it replaces, with any cover left in place, in eV", "methods_and_checks": ["Plane-wave PAW DFT on slabs in the DFT code, with no zero-point terms. The structures were relaxed with r²SCAN+rVV10, and any other method is a single point on those. This sort of step missed our check against measurements. Against 6 measured segregation enthalpies on Si(001) and Ge(001), r²SCAN+rVV10 was off by 0.29 eV on average (53% of their mean size), and too low in 4. On the same structures the error was 0.30 eV (53%) in HSE06-D3(BJ), 0.26 eV (47%) in rev-vdW-DF2, 0.28 eV (51%) in RPBE. Of 9 differences over 0.3 eV between those cases, r²SCAN+rVV10 had the right sign in 8, and was off by 0.39 eV (72%) on average. The references are all one laboratory's, from growth that may not have reached equilibrium, and no compound was checked. RPBE has no dispersion term, so can put a state that dispersion binds, as it does a large adsorbed molecule, far too high. The methods' agreement is therefore also counted without it. "], "members": [{"member": "(110)", "note": "On a finer k-mesh, r²SCAN+rVV10 gives 0.06 eV. The program warned of one of its states in HSE06-D3(BJ).", "r²SCAN+rVV10": 0.02, "HSE06-D3(BJ)": 0.09, "rev-vdW-DF2": -0.01, "RPBE": -0.01}, {"member": "(111)", "r²SCAN+rVV10": 0.1, "HSE06-D3(BJ)": 0.17, "rev-vdW-DF2": 0.09, "RPBE": 0.1}], "agreement": {"margin": 0.03, "all methods but RPBE": {"on_each_member's_sign": {"agree": 1, "disagree": 0, "too_close_to_tell": 1}, "on_each_pair's_order": {"agree": 1, "disagree": 0}}, "all methods": {"on_each_member's_sign": {"agree": 1, "disagree": 0, "too_close_to_tell": 1}, "on_each_pair's_order": {"agree": 1, "disagree": 0}}, "HSE06-D3(BJ) against r²SCAN+rVV10": {"on_each_member's_sign": {"agree": 1, "disagree": 0, "too_close_to_tell": 1}, "on_each_pair's_order": {"agree": 1, "disagree": 0}, "mean_difference": 0.07, "mean_absolute_difference_as_percent_of_the_mean_size": 116.7, "mean_absolute_difference_in_changes_between_members_as_percent_of_their_mean_size": 0.0}, "rev-vdW-DF2 against r²SCAN+rVV10": {"on_each_member's_sign": {"agree": 1, "disagree": 0, "too_close_to_tell": 1}, "on_each_pair's_order": {"agree": 1, "disagree": 0}, "mean_difference": -0.02, "mean_absolute_difference_as_percent_of_the_mean_size": 33.3, "mean_absolute_difference_in_changes_between_members_as_percent_of_their_mean_size": 25.0}, "RPBE against r²SCAN+rVV10": {"on_each_member's_sign": {"agree": 1, "disagree": 0, "too_close_to_tell": 1}, "on_each_pair's_order": {"agree": 1, "disagree": 0}, "mean_difference": -0.015, "mean_absolute_difference_as_percent_of_the_mean_size": 25.0, "mean_absolute_difference_in_changes_between_members_as_percent_of_their_mean_size": 37.5}}}, {"quantity": "the segregation energy from a deep layer to a bare top site, whose covering atom goes to the gas as half a molecule, in eV", "methods_and_checks": ["Plane-wave PAW DFT on slabs in the DFT code, with no zero-point terms. The structures were relaxed with r²SCAN+rVV10, and any other method is a single point on those. This sort of step missed our check against measurements. Against 6 measured segregation enthalpies on Si(001) and Ge(001), r²SCAN+rVV10 was off by 0.29 eV on average (53% of their mean size), and too low in 4. On the same structures the error was 0.30 eV (53%) in HSE06-D3(BJ), 0.26 eV (47%) in rev-vdW-DF2, 0.28 eV (51%) in RPBE. Of 9 differences over 0.3 eV between those cases, r²SCAN+rVV10 had the right sign in 8, and was off by 0.39 eV (72%) on average. The references are all one laboratory's, from growth that may not have reached equilibrium, and no compound was checked. RPBE has no dispersion term, so can put a state that dispersion binds, as it does a large adsorbed molecule, far too high. The methods' agreement is therefore also counted without it. "], "members": [{"member": "(110)", "note": "On a finer k-mesh, r²SCAN+rVV10 gives -1.43 eV. The program warned of one of its states in HSE06-D3(BJ).", "r²SCAN+rVV10": -1.51, "HSE06-D3(BJ)": -1.44, "rev-vdW-DF2": -1.53, "RPBE": -1.65}, {"member": "(111)", "r²SCAN+rVV10": -1.37, "HSE06-D3(BJ)": -1.28, "rev-vdW-DF2": -1.4, "RPBE": -1.56}], "agreement": {"margin": 0.03, "all methods but RPBE": {"on_each_member's_sign": {"agree": 2, "disagree": 0}, "on_each_pair's_order": {"agree": 1, "disagree": 0}}, "all methods": {"on_each_member's_sign": {"agree": 2, "disagree": 0}, "on_each_pair's_order": {"agree": 1, "disagree": 0}}, "HSE06-D3(BJ) against r²SCAN+rVV10": {"on_each_member's_sign": {"agree": 2, "disagree": 0}, "on_each_pair's_order": {"agree": 1, "disagree": 0}, "mean_difference": 0.08, "mean_absolute_difference_as_percent_of_the_mean_size": 5.6, "mean_absolute_difference_in_changes_between_members_as_percent_of_their_mean_size": 14.3}, "rev-vdW-DF2 against r²SCAN+rVV10": {"on_each_member's_sign": {"agree": 2, "disagree": 0}, "on_each_pair's_order": {"agree": 1, "disagree": 0}, "mean_difference": -0.025, "mean_absolute_difference_as_percent_of_the_mean_size": 1.7, "mean_absolute_difference_in_changes_between_members_as_percent_of_their_mean_size": 7.1}, "RPBE against r²SCAN+rVV10": {"on_each_member's_sign": {"agree": 2, "disagree": 0}, "on_each_pair's_order": {"agree": 1, "disagree": 0}, "mean_difference": -0.165, "mean_absolute_difference_as_percent_of_the_mean_size": 11.5, "mean_absolute_difference_in_changes_between_members_as_percent_of_their_mean_size": 35.7}}}]}